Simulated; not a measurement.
{"formula": "MoO3", "space_group": "Pc", "property": "electric field gradients and quadrupole couplings", "method": {"name": "r²SCAN", "program": "dft", "known_error": "In our tests on 74 crystals, 83 quadrupole couplings of various elements lay typically 10% from the measured ones, and within 25% four times in five, though small ones can be far off."}, "notes": ["The gradients are for atoms at rest. Vzz is the tensor's principal value of largest size. A coupling is the size of eQVzz/h, for the isotope's tabulated quadrupole moment Q (Stone, IAEA, INDC(NDS)-0833, 2021). A site's number counts its element's sites in the structure's order.", "The remaining notes are on the crystal's structure and ground state.", "The gap in r²SCAN is typically 20 to 30% too narrow, by our tests."], "caution": "The crystal's structure or ground state is in some doubt; see the notes after the results.", "values": {"sites": {"Mo1": {"Vzz_1e21_V_per_m2": 6.15, "asymmetry": 0.39, "isotope": "95Mo", "quadrupole_coupling_size_MHz": 3.27, "highest_NQR_line_MHz": 0.954}, "Mo2": {"Vzz_1e21_V_per_m2": 5.88, "asymmetry": 0.31, "isotope": "95Mo", "quadrupole_coupling_size_MHz": 3.13, "highest_NQR_line_MHz": 0.922}, "O1": {"Vzz_1e21_V_per_m2": 2.55, "asymmetry": 0.75, "Vzz_axis": "at 14° to its shortest bond (to Mo)", "isotope": "17O", "quadrupole_coupling_size_MHz": 1.58, "highest_NQR_line_MHz": 0.435}, "O2": {"Vzz_1e21_V_per_m2": 3.14, "asymmetry": 0.73, "Vzz_axis": "at 23° to its shortest bond (to Mo)", "isotope": "17O", "quadrupole_coupling_size_MHz": 1.94, "highest_NQR_line_MHz": 0.537}, "O3": {"Vzz_1e21_V_per_m2": 4.04, "asymmetry": 0.18, "Vzz_axis": "at 29° to its shortest bond (to Mo)", "isotope": "17O", "quadrupole_coupling_size_MHz": 2.5, "highest_NQR_line_MHz": 0.745}, "O4": {"Vzz_1e21_V_per_m2": 2.7, "asymmetry": 0.7, "Vzz_axis": "at 14° to its shortest bond (to Mo)", "isotope": "17O", "quadrupole_coupling_size_MHz": 1.67, "highest_NQR_line_MHz": 0.465}, "O5": {"Vzz_1e21_V_per_m2": 3.14, "asymmetry": 0.7, "Vzz_axis": "at 21° to its shortest bond (to Mo)", "isotope": "17O", "quadrupole_coupling_size_MHz": 1.94, "highest_NQR_line_MHz": 0.54}, "O6": {"Vzz_1e21_V_per_m2": 3.92, "asymmetry": 0.19, "Vzz_axis": "at 30° to its shortest bond (to Mo)", "isotope": "17O", "quadrupole_coupling_size_MHz": 2.42, "highest_NQR_line_MHz": 0.722}}}, "structure": {"cell": {"a": 5.341, "b": 5.375, "c": 9.215, "beta": 124.83}, "sites": [["Mo", "2a", 0, 0.2418, 0], ["Mo", "2a", 0.4997, 0.2448, 0.4857], ["O", "2a", 0.2611, 0.4668, 0.4858], ["O", "2a", 0.3242, 0.0316, 0.9849], ["O", "2a", 0.3841, 0.2579, 0.264], ["O", "2a", 0.7641, 0.2426, 0.7688], ["O", "2a", 0.8202, 0.4669, 0.0487], ["O", "2a", 0.8862, 0.0355, 0.5488]], "relaxed_in": "r²SCAN", "starting_structure": "a calculated one from the Materials Project"}, "ground_state": {"method": "r²SCAN", "program": "dft", "energy_above_hull_meV_per_atom": 15, "magnetic_order": "none"}, "notes_on_the_results": {"notes": ["By Löwdin's projections, O3's p orbital along the axis of Vzz holds 1.53 electrons, and the two across it 1.62 each on average; O5's p orbital along the axis of Vzz holds 1.54 electrons, and the two across it 1.61 each on average; O6's p orbital along the axis of Vzz holds 1.53 electrons, and the two across it 1.62 each on average. These counts move charge from anions to cations, so they compare only between sites with like neighbours, and to about 0.03 electron. In our tests an imbalance of under 0.2 electron followed the gradient poorly.", "The remaining notes are on the crystal's structure and ground state.", "The crystal's relaxation began in space group P1 with 16 atoms in the primitive cell, and ended within 0.03 Å of the higher symmetry of space group Pc.", "The crystal lies 15 meV per atom above another structure of this formula, one from the Materials Project in space group P2_1/c."]}, "run_times": {"this_property": ["r²SCAN single point with electric field gradients (16 atoms, 192 k-points): 16 s on 16 vCPUs (AMD EPYC).", "r²SCAN single point (16 atoms, 192 k-points): 22 s on 16 vCPUs (AMD EPYC).", "Together these used 10 vCPU-minutes."]}}